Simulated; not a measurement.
{"material": "amorphous Sb₂₅Ag₇Se₆₈", "nominal_atomic_percent": {"Ag": 7.0, "Sb": 25.0, "Se": 68.0}, "how_its_cells_were_made": "The learned potential PET-MAD-S 1.6 cooled 6 melts of about 100 atoms (starting temperature 1000 to 1100 K) at 7.8 to 9 K/ps, under 1 GPa and with its pressure corrected to DFT's, to 45% of their starting temperature, and then to 300 K in a few ps. VASP, in r²SCAN+rVV10 without spin, then relaxed each glass's atoms and volume at 0 K. The melts were cooled under a load, which was chosen to bring six trial glasses near their measured densities. So fast a quench leaves more disorder than a real glass has, and the composition may really crystallise or unmix.", "cell": "Number 4 of 6. One cell's values scatter about the glass's.", "atoms_in_the_cell": {"Ag": 7, "Sb": 25, "Se": 68}, "structure": {"method": "A learned potential's quench, last relaxed in r²SCAN+rVV10 by our DFT code.", "cubic_cell_side_angstrom": 14.218, "positions_angstrom": {"Ag": [[1.32, 9.1, 12.93], [14.0, 2.29, 9.01], [4.42, 12.99, 1.13], [6.02, 4.6, 12.46], [7.05, 5.09, 2.75], [12.61, 7.79, 12.1], [5.81, 12.03, 12.68]], "Sb": [[8.38, 11.62, 3.72], [8.59, 8.71, 9.44], [4.41, 2.11, 2.42], [11.61, 4.27, 0.27], [4.78, 8.66, 10.82], [12.19, 1.41, 11.33], [1.17, 8.41, 4.84], [1.45, 12.6, 8.96], [3.93, 0.7, 11.21], [0.74, 4.35, 11.95], [4.2, 4.91, 5.29], [1.36, 7.81, 8.43], [9.34, 7.95, 5.58], [3.88, 5.03, 9.47], [10.98, 0.83, 4.09], [12.54, 10.81, 1.0], [8.53, 14.04, 11.67], [0.57, 13.42, 13.23], [5.37, 8.4, 0.36], [2.66, 5.17, 0.62], [5.14, 12.06, 8.26], [5.96, 1.42, 7.29], [11.86, 10.31, 8.07], [11.85, 5.03, 6.97], [1.44, 1.16, 4.92]], "Se": [[12.49, 2.36, 6.82], [6.96, 10.5, 0.51], [10.24, 13.23, 13.49], [9.73, 2.22, 11.51], [3.75, 0.06, 7.57], [2.91, 0.26, 13.73], [12.97, 8.04, 3.92], [9.57, 2.38, 2.51], [9.85, 7.78, 11.74], [5.23, 4.85, 0.73], [3.99, 10.54, 2.05], [1.23, 0.55, 10.39], [1.16, 6.23, 6.28], [5.39, 7.4, 8.23], [7.66, 9.67, 6.72], [6.52, 0.18, 1.98], [12.87, 9.88, 10.54], [10.44, 12.89, 2.74], [6.43, 7.33, 12.35], [6.38, 0.33, 13.0], [0.53, 12.23, 1.4], [5.18, 8.23, 4.68], [3.52, 0.09, 3.85], [13.16, 3.33, 3.35], [12.93, 13.02, 8.55], [2.5, 3.94, 3.64], [7.13, 13.65, 8.67], [0.07, 1.32, 2.71], [1.72, 9.39, 1.61], [0.53, 4.76, 9.46], [11.09, 5.42, 4.46], [4.8, 10.51, 4.31], [6.95, 13.72, 4.24], [12.18, 10.22, 3.58], [6.5, 4.64, 9.76], [10.65, 1.32, 7.82], [8.07, 5.79, 6.43], [9.79, 10.97, 9.56], [9.04, 11.55, 6.25], [12.88, 12.99, 6.14], [9.19, 0.68, 5.98], [0.53, 9.83, 7.0], [6.64, 10.44, 10.42], [9.1, 9.53, 0.75], [11.65, 13.07, 11.6], [12.38, 5.18, 12.13], [13.36, 1.41, 13.69], [3.64, 8.87, 7.64], [9.46, 4.56, 7.91], [2.16, 6.54, 12.59], [10.04, 9.84, 12.86], [2.47, 7.2, 2.32], [13.67, 5.03, 1.83], [3.64, 3.36, 11.63], [3.63, 3.4, 7.41], [9.14, 4.01, 4.18], [6.62, 2.26, 9.65], [8.69, 4.16, 13.46], [5.98, 3.19, 4.26], [0.82, 12.83, 5.31], [8.36, 6.06, 0.62], [10.89, 7.79, 7.89], [13.5, 8.49, 0.36], [3.94, 10.02, 13.11], [10.59, 6.51, 1.23], [0.97, 10.38, 10.54], [7.19, 7.7, 3.57], [3.73, 12.01, 10.47]]}}, "density": {"method": "The volume that VASP's r²SCAN+rVV10 gave after the learned potential's quench.", "known_error": "It was about 4% under the measured density in 32 chalcogenide glasses and films.", "g_per_cm3": 5.3}, "thermal_conductivity": {"method": "Calculated by the harmonic theory of Allen and Feldman, in r²SCAN+rVV10 without spin, by our plane-wave PAW DFT code. That relaxed the cell's atoms again at its volume, to 0.003 eV/Å, and found its force constants by perturbation theory, at 420 eV and Γ. They were interpolated to 4×4×4 wavevectors. The long-ranged forces of the Born charges are left out in this cell, where the filled and empty levels at that k-point, which may be a defect's, lie within 0.5 eV, and the levels there are smeared by 0.05 eV. A mode's diffusivity sums its couplings to the others by the heat flux, and we gave that sum's delta function a Gaussian's standard deviation of 0.33 meV, which is four spacings of the lower half of the modes. The modes have Bose–Einstein statistics, and the structure is frozen at every temperature. Anharmonicity, the long free paths of sound waves, any electrons' heat and a film's interfaces are left out.", "known_error": "It usually reads low, and it failed its check on changes. For about 35 chalcogenide glasses and films at room temperature, it gave a median of about 0.75 of the measured value, and 0.6 to 1.15 for eight in ten. Most bulk selenides read about 0.7, as did Ge₂Sb₂Te₅, the best-measured film, while one laboratory's films and two Te-rich glasses mostly read high. It followed the changes among bulk Ge–Ga–Se glasses, but among like tellurides it did worse than assuming none. Other temperatures are unchecked, and many such glasses soften or crystallise below 600 K.", "at_300_k_w_per_m_k": 0.169, "along_x_y_and_z_at_300_k_w_per_m_k": [0.191, 0.163, 0.153], "by_temperature_w_per_m_k": {"100 K": 0.155, "150 K": 0.163, "200 K": 0.166, "250 K": 0.168, "300 K": 0.169, "400 K": 0.17, "500 K": 0.17, "600 K": 0.171}}, "run_times": ["r²SCAN+rVV10 relaxation, perturbation theory and Allen–Feldman sums in our DFT code (100 atoms): 3,661 s on 16 vCPUs (AMD EPYC)."]}